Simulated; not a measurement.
{"series": "decomposition of an adsorbed fragment, as the site changes (reaction: SiH₂* → SiH* + H*; crystal: Si; face: (001)-2×1; cover of the other sites: none)", "what_changes": "the site", "about": "These values are gathered from the members' own records, and the series may have further members that aren't given here. A pair of members is compared in the methods that have both. The methods disagree on it if two put it in opposite orders, each by more than any stated margin, and it's otherwise too close to tell if one is within that margin. Signs are counted likewise. A percentage is null where the mean size is within the margin. Agreement between methods doesn't show that they're right.", "quantities": [{"quantity": "the barrier from the lowest earlier minimum on the surface to the saddle, in eV", "methods_and_checks": ["Plane-wave PAW DFT on slabs in the DFT code, with no zero-point terms. A learned potential proposed the structures, r²SCAN+rVV10 converged them, and any other method is a single point on those. This sort of step missed our check against measurements. Against a barrier that we estimated from the measured lifetime of SiH₃ on Si(001) and an assumed prefactor, with zero-point terms added and the lowest of our mechanisms, r²SCAN+rVV10 was 0.34 eV too low (36% of its size). On the same structures the error was 0.34 eV (37%) in HSE06-D3(BJ), 0.53 eV (56%) in rev-vdW-DF2, 0.40 eV (43%) in RPBE. RPBE has no dispersion term, so can put a state that dispersion binds, as it does a large adsorbed molecule, far too high. The methods' agreement is therefore also counted without it."], "members": [{"member": "bridging neighbouring atoms of two dimers in one row (Si and Si)", "note": "Its own record lists a doubt.", "r²SCAN+rVV10": 1.02, "HSE06-D3(BJ)": 1.14, "rev-vdW-DF2": 0.75, "RPBE": 0.79}, {"member": "bridging the two atoms of one dimer (Si and Si)", "note": "Its own record lists a doubt.", "r²SCAN+rVV10": 1.1, "HSE06-D3(BJ)": 1.21, "rev-vdW-DF2": 1.02, "RPBE": 1.05}], "agreement": {"margin": 0.03, "all methods but RPBE": {"on_each_member's_sign": {"agree": 2, "disagree": 0}, "on_each_pair's_order": {"agree": 1, "disagree": 0}}, "all methods": {"on_each_member's_sign": {"agree": 2, "disagree": 0}, "on_each_pair's_order": {"agree": 1, "disagree": 0}}, "HSE06-D3(BJ) against r²SCAN+rVV10": {"on_each_member's_sign": {"agree": 2, "disagree": 0}, "on_each_pair's_order": {"agree": 1, "disagree": 0}, "mean_difference": 0.115, "mean_absolute_difference_as_percent_of_the_mean_size": 10.8, "mean_absolute_difference_in_changes_between_members_as_percent_of_their_mean_size": 12.5}, "rev-vdW-DF2 against r²SCAN+rVV10": {"on_each_member's_sign": {"agree": 2, "disagree": 0}, "on_each_pair's_order": {"agree": 1, "disagree": 0}, "mean_difference": -0.175, "mean_absolute_difference_as_percent_of_the_mean_size": 16.5, "mean_absolute_difference_in_changes_between_members_as_percent_of_their_mean_size": 237.5}, "RPBE against r²SCAN+rVV10": {"on_each_member's_sign": {"agree": 2, "disagree": 0}, "on_each_pair's_order": {"agree": 1, "disagree": 0}, "mean_difference": -0.14, "mean_absolute_difference_as_percent_of_the_mean_size": 13.2, "mean_absolute_difference_in_changes_between_members_as_percent_of_their_mean_size": 225.0}}}, {"quantity": "the largest rise on the whole way from the reactants to the products, any desorption included, in eV", "methods_and_checks": ["Plane-wave PAW DFT on slabs in the DFT code, with no zero-point terms. A learned potential proposed the structures, r²SCAN+rVV10 converged them, and any other method is a single point on those. This sort of step missed our check against measurements. Against a barrier that we estimated from the measured lifetime of SiH₃ on Si(001) and an assumed prefactor, with zero-point terms added and the lowest of our mechanisms, r²SCAN+rVV10 was 0.34 eV too low (36% of its size). On the same structures the error was 0.34 eV (37%) in HSE06-D3(BJ), 0.53 eV (56%) in rev-vdW-DF2, 0.40 eV (43%) in RPBE. RPBE has no dispersion term, so can put a state that dispersion binds, as it does a large adsorbed molecule, far too high. The methods' agreement is therefore also counted without it."], "members": [{"member": "bridging neighbouring atoms of two dimers in one row (Si and Si)", "note": "Its own record lists a doubt.", "r²SCAN+rVV10": 1.02, "HSE06-D3(BJ)": 1.14, "rev-vdW-DF2": 0.75, "RPBE": 0.79}, {"member": "bridging the two atoms of one dimer (Si and Si)", "note": "Its own record lists a doubt.", "r²SCAN+rVV10": 1.1, "HSE06-D3(BJ)": 1.21, "rev-vdW-DF2": 1.02, "RPBE": 1.05}], "agreement": {"margin": 0.03, "all methods but RPBE": {"on_each_member's_sign": {"agree": 2, "disagree": 0}, "on_each_pair's_order": {"agree": 1, "disagree": 0}}, "all methods": {"on_each_member's_sign": {"agree": 2, "disagree": 0}, "on_each_pair's_order": {"agree": 1, "disagree": 0}}, "HSE06-D3(BJ) against r²SCAN+rVV10": {"on_each_member's_sign": {"agree": 2, "disagree": 0}, "on_each_pair's_order": {"agree": 1, "disagree": 0}, "mean_difference": 0.115, "mean_absolute_difference_as_percent_of_the_mean_size": 10.8, "mean_absolute_difference_in_changes_between_members_as_percent_of_their_mean_size": 12.5}, "rev-vdW-DF2 against r²SCAN+rVV10": {"on_each_member's_sign": {"agree": 2, "disagree": 0}, "on_each_pair's_order": {"agree": 1, "disagree": 0}, "mean_difference": -0.175, "mean_absolute_difference_as_percent_of_the_mean_size": 16.5, "mean_absolute_difference_in_changes_between_members_as_percent_of_their_mean_size": 237.5}, "RPBE against r²SCAN+rVV10": {"on_each_member's_sign": {"agree": 2, "disagree": 0}, "on_each_pair's_order": {"agree": 1, "disagree": 0}, "mean_difference": -0.14, "mean_absolute_difference_as_percent_of_the_mean_size": 13.2, "mean_absolute_difference_in_changes_between_members_as_percent_of_their_mean_size": 225.0}}}, {"quantity": "the reaction energy, in eV", "methods_and_checks": ["Plane-wave PAW DFT on slabs in the DFT code, with no zero-point terms. A learned potential proposed the structures, r²SCAN+rVV10 converged them, and any other method is a single point on those. This sort of step missed our check against measurements. Against a barrier that we estimated from the measured lifetime of SiH₃ on Si(001) and an assumed prefactor, with zero-point terms added and the lowest of our mechanisms, r²SCAN+rVV10 was 0.34 eV too low (36% of its size). On the same structures the error was 0.34 eV (37%) in HSE06-D3(BJ), 0.53 eV (56%) in rev-vdW-DF2, 0.40 eV (43%) in RPBE. RPBE has no dispersion term, so can put a state that dispersion binds, as it does a large adsorbed molecule, far too high. The methods' agreement is therefore also counted without it."], "members": [{"member": "bridging neighbouring atoms of two dimers in one row (Si and Si)", "note": "Its own record lists a doubt.", "r²SCAN+rVV10": -0.42, "HSE06-D3(BJ)": -0.4, "rev-vdW-DF2": -0.58, "RPBE": -0.48}, {"member": "bridging the two atoms of one dimer (Si and Si)", "note": "Its own record lists a doubt.", "r²SCAN+rVV10": 0.07, "HSE06-D3(BJ)": 0.14, "rev-vdW-DF2": 0.17, "RPBE": 0.2}], "agreement": {"margin": 0.03, "all methods but RPBE": {"on_each_member's_sign": {"agree": 2, "disagree": 0}, "on_each_pair's_order": {"agree": 1, "disagree": 0}}, "all methods": {"on_each_member's_sign": {"agree": 2, "disagree": 0}, "on_each_pair's_order": {"agree": 1, "disagree": 0}}, "HSE06-D3(BJ) against r²SCAN+rVV10": {"on_each_member's_sign": {"agree": 2, "disagree": 0}, "on_each_pair's_order": {"agree": 1, "disagree": 0}, "mean_difference": 0.045, "mean_absolute_difference_as_percent_of_the_mean_size": 18.4, "mean_absolute_difference_in_changes_between_members_as_percent_of_their_mean_size": 10.2}, "rev-vdW-DF2 against r²SCAN+rVV10": {"on_each_member's_sign": {"agree": 2, "disagree": 0}, "on_each_pair's_order": {"agree": 1, "disagree": 0}, "mean_difference": -0.03, "mean_absolute_difference_as_percent_of_the_mean_size": 53.1, "mean_absolute_difference_in_changes_between_members_as_percent_of_their_mean_size": 53.1}, "RPBE against r²SCAN+rVV10": {"on_each_member's_sign": {"agree": 2, "disagree": 0}, "on_each_pair's_order": {"agree": 1, "disagree": 0}, "mean_difference": 0.035, "mean_absolute_difference_as_percent_of_the_mean_size": 38.8, "mean_absolute_difference_in_changes_between_members_as_percent_of_their_mean_size": 38.8}}}]}